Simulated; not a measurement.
{"formula": "LaBiO4", "space_group": "C2/c", "property": "point defect", "of": {"defect": "interstitial La"}, "method": {"name": "r²SCAN supercell at one k-point, searched from several starting structures in PBEsol, relaxed in VASP, given its energies by single points in our DFT code, corrected for its size, and set against HSE06's band edges", "program": "VASP 6.6.1 for the supercells' structures, with our DFT code for their energies, our DFT code for the band edges and the permittivity, and pydefect 0.10.1 for the correction", "known_error": "This sort of defect wasn't checked systematically, but donors' levels deeper than 0.1 eV were 0.4 eV from measured ones on average, and anion vacancies' 0.6 eV; formation energies were 0.5 eV off for Schottky and Frenkel pairs, nearly all in halides, and a like calculation of neutral oxygen vacancies was 0.8 eV off. All those tests but the oxygen vacancies' had VASP's energies for the supercells, and not our DFT code's. The cells weren't relaxed again in our DFT code, which would usually change the energies only slightly."}, "notes": ["Charges from +3 to +1 were calculated, in a supercell of 60 atoms whose images lie 10.5 Å apart. There, at one mean-value k-point, away from Γ, VASP relaxed eight defect structures with PBEsol, and then, with r²SCAN, the best at each charge that the defect held. A relaxation stops, often at its first step in the second functional, once it is predicted to gain under 4 meV more in the first or 8 meV in the second, and that gain is counted. One that runs out of steps may have up to 50 meV left. The size correction (after Kumagai and Oba) uses a static permittivity of 14 to 22 by axis.", "The remaining notes are on the crystal's structure and ground state.", "The gap in r²SCAN is typically 20 to 30% too narrow, by our tests."], "caution": "Some of these results are doubtful; see the notes after them.", "structure": {"cell": {"a": 7.433, "b": 11.575, "c": 5.333, "beta": 128.98}, "sites": [["La", "4e", 0, 0.139, 0.25], ["Bi", "4e", 0, 0.5952, 0.25], ["O", "8f", 0.159, 0.2882, 0.6624], ["O", "8f", 0.2306, 0.4706, 0.2215]], "relaxed_in": "r²SCAN", "starting_structure": "a calculated one from the Open Quantum Materials Database"}, "values": {"host_band_gap_eV": 2.45, "stable_charges": [3, 1], "further_charges_may_be_stable": true, "transition_levels": [{"charges": "+3/+1", "above_valence_band_eV": 1.94, "below_conduction_band_eV": 0.52}], "formation_energy_with_fermi_level_at_valence_band_top_eV": {"+3": -0.58, "+1": 3.29}, "formation_energy_with_fermi_level_in_mid_gap_eV": 3.1, "growth_for_these_energies": {"chemical_potentials_from_elements_at_0_K_eV": {"La": -9.64}, "in_equilibrium_with": ["solid BiO₂ from the Materials Project", "solid La₃BiO₇ from Alexandria"]}}, "ground_state": {"method": "r²SCAN", "program": "our DFT code", "energy_above_hull_meV_per_atom": 18, "magnetic_order": "none"}, "notes_on_the_results": {"notes": ["Aligned by the mean electrostatic potential, HSE06's valence-band top lies 0.79 eV below r²SCAN's, and its conduction-band bottom 0.27 eV above r²SCAN's, whose gap is 1.40 eV with the supercell's settings. These values leave out spin–orbit coupling, which widens the ground state's gap by 0.03 eV. Unless it is said below, a deep level stays put while those edges move, so its depth changes by that edge's shift.", "The formation energies and levels are from single points in our DFT code with r²SCAN, at the same k-point, on the structures that VASP relaxed: the perfect cell's and the defect's at charges of +3, +2 and +1. The elements' energies are our DFT code's too, as the chemical potentials are. The structures, the spins, the orbitals that decide which states count, the trapped electron's binding and the band masses are VASP's. So are r²SCAN's own gap and band edges above.", "The level (+3/+1) is where those two charges cross, but the charge +2 may be stable between them, since the search for a trapped electron found only one that has at most a quarter of its orbital on any one atom, and whose depth this method can't give. Such a carrier can still be a small polaron that one atom shares with its neighbours. By r²SCAN or r²SCAN+rVV10, with the self-interaction taken out, most that we examined had over two thirds of their orbital on seven atoms. The charge of +1 may not be stable at all, since the state at a charge of +2 may lie lower.", "At a charge of +3, it has 6 O at 2.30 to 2.45 Å. At a charge of +1, it has 7 O at 2.28 to 2.72 Å.", "By these energies the crystal can't form from O₂ at 1000 K and 1 bar (−1.10 eV for O), so the growth that needs the least of that gas is taken, whether or not it is the best. From its element at 0 K, whatever else that would form, it costs 9.64 eV less.", "Where La has a partly filled d or f shell, its levels are less sure, since r²SCAN misplaces such a shell. No run was made at a negative charge, since the search stops where PBEsol shows no level of the defect's own for more electrons, so such a state isn't ruled out.", "These further numbers aren't settled. A state at a charge of +2 isn't counted, since a carrier might trap itself more deeply. If it is counted, then by r²SCAN's own states, at +3, +2 and +1, the metastable (+3/+2) lies 0.41 eV below the conduction-band bottom. At a charge of +2 the search for a trapped electron found one that is bound by 0.71 eV, but only 22% of it lies on its leading atom. The distortion that traps the electron costs 0.88 eV, so that its light would peak at 0.86 eV.", "No charge more negative than +1 was calculated. The defect may rearrange again to take more carriers, so which of those are stable isn't known.", "These numbers aren't settled, and are only for information. With the Fermi level at the valence-band top, the formation energy came out at 5.73 eV at a charge of 0. Counted from the valence-band top, the runs put the level (+1/0) at 2.43 eV.", "With the Fermi level less than 0.19 eV above the valence-band top its energy is below zero, so it would form until it had pushed the Fermi level back.", "The size correction reaches 2.2 eV, so the energy at a charge of +3 is less sure. Only its likeliest places were calculated, so a lower one may have been missed. Only the nearest neighbours are listed, so longer bonds may be left out. In such a compound of Bi, HSE06's gap may be too wide as well as too narrow, and the levels' depths err with it. The edges' error also passes into the formation energies of charged states, and of those with a shallow or localised carrier.", "The remaining notes are on the crystal's structure and ground state.", "The crystal lies 18 meV per atom above another structure of this formula, one from our own calculations in space group P2_1/c."]}, "run_times": {"this_property": ["Our DFT code, r²SCAN single point, 5 runs: from 10 s (12 atoms, 48 k-points) to 1.8 min (61 atoms, 1 k-point, spin-polarised, charged cell) on 4 vCPUs, summing to 3.5 min.", "Our DFT code, HSE06 single point with band energies (12 atoms, 90 k-points, bands at 1 k-point): 98 s on 16 vCPUs (AMD EPYC).", "Our DFT code, r²SCAN single point with band energies (12 atoms, 128 k-points, bands at 4 k-points): 13 s on 4 vCPUs (AMD EPYC).", "Our DFT code, r²SCAN DFPT Γ-point phonons, permittivity and Born charges with their ground state (12 atoms, 90 k-points, further k-points of its own for the field's response): 91 s on 16 vCPUs (AMD EPYC).", "pydefect, finite-size charge corrections, 16 runs: 2 to 5 s each on 4 vCPUs, summing to 44 s.", "Its runs, timed or not, include those on the perfect crystal, and any on an element, but not those behind its hull of competing phases."]}}